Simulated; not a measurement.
{"material": "amorphous Al₀.₅Ta₀.₅O₁.₂₂N₀.₅₂ on 4H-SiC", "family": "amorphous insulators on GaN and silicon carbide", "design": {"channel": "4H-SiC", "host": "Al", "guest": "Ta", "share": 0.5, "nitrogen": 0.3}, "what": "one cell of amorphous Al₀.₅Ta₀.₅O₁.₂₂N₀.₅₂", "formula": "Al21Ta21N22O51", "method": "Quenched from the melt with the learned potential PET-MAD, which also gave the vibrations, and relaxed with its cell in r²SCAN (our DFT code). The gap with vibrations is from one snapshot, so its difference from the gap at rest is noisy. A gap is at Γ. It passes over one filled level for every 20 anions, and up to as many empty ones that are spread over fewer than ten atoms. The optical permittivity is from r²SCAN in VASP.", "check_against_measurements": {"summary": "Barriers for holes were compared with 18 photoemission values from three groups, mostly of simple oxides on GaN. A change of insulator within one group's values was 0.63 eV off, against 1.03 eV for predicting no change, but among the metal oxides alone it was hardly better than predicting no change. Barriers for electrons failed the same check (1.6 eV off, no better than no change), and oxynitrides, the interface's own dipole and the other properties are unchecked.", "properties": {"barrier for holes": {"bar": "missed, with an error in a change of 0.63 eV, where 0.5 was allowed and predicting no change gives 1.03", "least_change_taken_as_resolved": "0.65 eV"}}, "failed": {"barrier for electrons": "an error in a change of 1.63 eV, against a bar of 0.50 and 1.60 for predicting no change"}}, "known_limit": "Against 12 measured cases on GaN and SiC, ten of this method's conduction edges were within about 0.8 eV, as often high as low. MgO's was about 3 eV too low, and that of an oxide of Al and Ti 1.5 eV too high. So a change in the barrier for electrons between insulators was no better than predicting none.", "caveats": ["By our own rule, a cell is partly crystallised if its cations' strongest Bragg peak is over half a perfect crystal's. Glassy ones have 0.15 to 0.4 of it, and some lie between.", "The hybrid's gaps of these glasses can miss those of real films by about 2 eV either way. Silica's is 9.9 eV against a measured 8.9 (Afanas'ev and Stesmans, 2000), and MgO's barriers on GaN are 2.3 eV for holes and 0.1 for electrons, against a measured 1.2 and 2.8 (Supardan and colleagues, 2019)."], "quench_ps": 14.1, "partly_crystallised": false, "density_g_cm3": 6.213, "optical_permittivity_zz": 4.338, "gap_ev": {"r2scan": 3.205, "hse06": 4.054, "dielectric_dependent_pbe0": 4.652, "dielectric_dependent_pbe0_with_vibrations": 4.478}, "cations": {"Al": {"anions_around": 4.19, "median_bond_angstrom": 1.823}, "Ta": {"anions_around": 5.524, "median_bond_angstrom": 1.991}}, "largest_force_left_ev_angstrom": 0.119, "structure_from_learned_potential": {"lattice_angstrom": [[11.436, 0.0, 0.0], [0.0, 11.436, 0.0], [0.0, 0.0, 11.436]], "sites_fractional": [["O", 0.7321, 0.9383, 0.4002], ["O", 0.7998, 0.8275, 0.065], ["O", 0.7298, 0.8728, 0.8386], ["N", 0.1351, 0.6143, 0.8154], ["Al", 0.0855, 0.9044, 0.3311], ["O", 0.6118, 0.6412, 0.8668], ["O", 0.4464, 0.8343, 0.2012], ["Al", 0.9832, 0.307, 0.1589], ["Ta", 0.7577, 0.0311, 0.7492], ["Al", 0.0333, 0.4245, 0.6132], ["N", 0.2485, 0.4082, 0.9431], ["Al", 0.7926, 0.2324, 0.9481], ["Ta", 0.5666, 0.8872, 0.2871], ["O", 0.5168, 0.4278, 0.4564], ["Al", 0.0418, 0.1103, 0.9961], ["O", 0.9133, 0.5925, 0.1919], ["Al", 0.9485, 0.83, 0.0951], ["Ta", 0.8246, 0.5765, 0.5642], ["Al", 0.1728, 0.9464, 0.0741], ["Al", 0.4223, 0.788, 0.0525], ["O", 0.3252, 0.7666, 0.7197], ["N", 0.8755, 0.3916, 0.598], ["O", 0.0127, 0.9655, 0.0564], ["O", 0.1749, 0.9706, 0.2273], ["Ta", 0.1782, 0.7294, 0.9322], ["Ta", 0.7166, 0.7272, 0.7605], ["O", 0.8128, 0.1874, 0.7841], ["N", 0.0869, 0.81, 0.6403], ["O", 0.4807, 0.4855, 0.8673], ["N", 0.7414, 0.5246, 0.0334], ["O", 0.0724, 0.1953, 0.2146], ["Al", 0.1138, 0.2101, 0.4832], ["O", 0.0542, 0.1116, 0.8405], ["Ta", 0.4478, 0.6615, 0.7836], ["Ta", 0.6835, 0.9289, 0.012], ["O", 0.2686, 0.8325, 0.0537], ["Ta", 0.535, 0.4349, 0.6155], ["Ta", 0.4545, 0.2336, 0.1243], ["N", 0.2966, 0.2864, 0.1693], ["O", 0.578, 0.0226, 0.7271], ["O", 0.69, 0.2492, 0.0631], ["N", 0.7226, 0.2293, 0.4199], ["O", 0.9983, 0.8072, 0.2438], ["N", 0.9009, 0.953, 0.7226], ["Al", 0.7859, 0.3268, 0.7139], ["O", 0.5263, 0.6717, 0.0848], ["O", 0.3989, 0.0923, 0.1855], ["O", 0.3598, 0.9817, 0.8554], ["N", 0.4544, 0.4361, 0.0985], ["N", 0.5418, 0.7868, 0.725], ["O", 0.6408, 0.9752, 0.1656], ["Ta", 0.0598, 0.9607, 0.7334], ["Ta", 0.8476, 0.3336, 0.4229], ["O", 0.989, 0.4878, 0.9625], ["O", 0.0294, 0.7166, 0.0281], ["Ta", 0.2767, 0.4507, 0.119], ["N", 0.9591, 0.2106, 0.436], ["O", 0.9758, 0.9802, 0.4038], ["N", 0.8465, 0.3556, 0.2373], ["O", 0.9382, 0.2256, 0.023], ["Al", 0.7244, 0.2408, 0.2138], ["Al", 0.3138, 0.1121, 0.92], ["O", 0.2548, 0.6309, 0.5234], ["Al", 0.0387, 0.5639, 0.0938], ["O", 0.7417, 0.0659, 0.9349], ["O", 0.1928, 0.8439, 0.4198], ["N", 0.4417, 0.2145, 0.9528], ["O", 0.0897, 0.5939, 0.3462], ["N", 0.1169, 0.8682, 0.863], ["N", 0.3334, 0.9525, 0.5952], ["O", 0.8118, 0.11, 0.2447], ["O", 0.3608, 0.6953, 0.9269], ["O", 0.8768, 0.7087, 0.4295], ["Al", 0.9642, 0.6725, 0.3126], ["Ta", 0.444, 0.9258, 0.7292], ["Al", 0.017, 0.6771, 0.726], ["Ta", 0.233, 0.792, 0.5697], ["N", 0.2396, 0.14, 0.4004], ["O", 0.2704, 0.2096, 0.8043], ["Al", 0.1279, 0.2149, 0.7522], ["Ta", 0.371, 0.0653, 0.4762], ["O", 0.6441, 0.2966, 0.6517], ["Al", 0.7468, 0.7917, 0.4461], ["O", 0.7948, 0.5074, 0.4198], ["Al", 0.116, 0.4657, 0.8706], ["O", 0.9984, 0.5795, 0.6016], ["N", 0.2019, 0.0972, 0.033], ["O", 0.4172, 0.348, 0.696], ["Al", 0.6357, 0.1818, 0.5465], ["Ta", 0.3809, 0.3435, 0.8621], ["O", 0.5344, 0.8752, 0.9787], ["Al", 0.7861, 0.5001, 0.1865], ["O", 0.4434, 0.5696, 0.6468], ["N", 0.562, 0.2841, 0.2528], ["O", 0.0906, 0.4217, 0.1531], ["O", 0.4745, 0.9746, 0.3908], ["O", 0.6388, 0.5205, 0.242], ["O", 0.1115, 0.1314, 0.6244], ["O", 0.6785, 0.5196, 0.6479], ["Ta", 0.2259, 0.1404, 0.2209], ["O", 0.7946, 0.378, 0.8589], ["O", 0.7453, 0.0771, 0.5848], ["O", 0.4839, 0.1676, 0.5297], ["Ta", 0.2089, 0.5124, 0.4163], ["Ta", 0.5766, 0.541, 0.0129], ["Al", 0.8444, 0.5167, 0.909], ["N", 0.1409, 0.3778, 0.5004], ["N", 0.862, 0.6339, 0.789], ["O", 0.1955, 0.5971, 0.0782], ["Ta", 0.8416, 0.0739, 0.3992], ["O", 0.629, 0.7516, 0.3526], ["N", 0.3267, 0.4874, 0.2978], ["N", 0.7428, 0.7337, 0.5958], ["O", 0.0808, 0.3647, 0.7523], ["Ta", 0.5061, 0.4377, 0.2815]]}, "structure_after_r2scan": {"lattice_angstrom": [[10.791, 0.011, 0.41], [0.011, 11.565, 0.436], [0.41, 0.436, 11.79]], "sites_fractional": [["O", 0.764, 0.9541, 0.4913], ["O", 0.7923, 0.8145, 0.0824], ["O", 0.7055, 0.8972, 0.8717], ["N", 0.1421, 0.6063, 0.811], ["Al", 0.0859, 0.8825, 0.3144], ["O", 0.631, 0.6602, 0.8597], ["O", 0.4133, 0.8216, 0.2408], ["Al", 0.981, 0.2918, 0.1552], ["Ta", 0.7902, 0.0327, 0.7949], ["Al", 0.031, 0.4232, 0.6161], ["N", 0.2548, 0.3959, 0.9355], ["Al", 0.7975, 0.2337, 0.9564], ["Ta", 0.5105, 0.9251, 0.3016], ["O", 0.4338, 0.4513, 0.4391], ["Al", 0.0525, 0.0987, 0.9766], ["O", 0.9117, 0.5848, 0.1855], ["Al", 0.9525, 0.8127, 0.0948], ["Ta", 0.8192, 0.5675, 0.5405], ["Al", 0.1848, 0.9389, 0.0676], ["Al", 0.415, 0.7874, 0.0975], ["O", 0.3568, 0.7627, 0.6777], ["N", 0.8654, 0.3855, 0.6035], ["O", 0.0186, 0.9506, 0.0439], ["O", 0.1883, 0.9596, 0.2144], ["Ta", 0.195, 0.7071, 0.9199], ["Ta", 0.7592, 0.7693, 0.7606], ["O", 0.8283, 0.1988, 0.8043], ["N", 0.0819, 0.7918, 0.6395], ["O", 0.5033, 0.4866, 0.857], ["N", 0.7308, 0.5221, 0.0406], ["O", 0.0681, 0.1784, 0.2141], ["Al", 0.1266, 0.2454, 0.4638], ["O", 0.0661, 0.0987, 0.8165], ["Ta", 0.4865, 0.6655, 0.7587], ["Ta", 0.683, 0.9292, 0.0415], ["O", 0.2672, 0.812, 0.0498], ["Ta", 0.5057, 0.4195, 0.5803], ["Ta", 0.4797, 0.2324, 0.111], ["N", 0.3, 0.2687, 0.1477], ["O", 0.4929, 0.0399, 0.6033], ["O", 0.6806, 0.2398, 0.0753], ["N", 0.7188, 0.2138, 0.4695], ["O", 0.9965, 0.7903, 0.2379], ["N", 0.9019, 0.921, 0.7337], ["Al", 0.7673, 0.324, 0.7276], ["O", 0.4946, 0.6573, 0.092], ["O", 0.4218, 0.0829, 0.1844], ["O", 0.4022, 0.9894, 0.8418], ["N", 0.4703, 0.4226, 0.0925], ["N", 0.5685, 0.8168, 0.7208], ["O", 0.6401, 0.9752, 0.1917], ["Ta", 0.0911, 0.9368, 0.7271], ["Ta", 0.8427, 0.3275, 0.4386], ["O", 0.9853, 0.476, 0.9604], ["O", 0.0279, 0.7068, 0.0165], ["Ta", 0.276, 0.4339, 0.1136], ["N", 0.9653, 0.2111, 0.4432], ["O", 0.9906, 0.9819, 0.3782], ["N", 0.8376, 0.3447, 0.2394], ["O", 0.9497, 0.2194, 0.0193], ["Al", 0.7157, 0.2368, 0.2241], ["Al", 0.3454, 0.1101, 0.9124], ["O", 0.2721, 0.6337, 0.515], ["Al", 0.0343, 0.5542, 0.0803], ["O", 0.7685, 0.0671, 0.9673], ["O", 0.1922, 0.836, 0.4103], ["N", 0.4654, 0.2177, 0.9469], ["O", 0.1023, 0.6128, 0.3484], ["N", 0.1498, 0.858, 0.8498], ["N", 0.2603, 0.9622, 0.6179], ["O", 0.7938, 0.1075, 0.268], ["O", 0.3733, 0.6836, 0.8883], ["O", 0.8384, 0.707, 0.4128], ["Al", 0.9493, 0.6457, 0.3133], ["Ta", 0.4283, 0.9201, 0.7077], ["Al", 0.0183, 0.6621, 0.7244], ["Ta", 0.2334, 0.7903, 0.5547], ["N", 0.2464, 0.1627, 0.384], ["O", 0.2988, 0.2065, 0.798], ["Al", 0.1552, 0.2172, 0.7416], ["Ta", 0.3378, 0.1087, 0.5161], ["O", 0.6133, 0.3032, 0.6758], ["Al", 0.7319, 0.8083, 0.4766], ["O", 0.8873, 0.5064, 0.4006], ["Al", 0.1205, 0.4542, 0.8635], ["O", 0.9866, 0.5716, 0.6139], ["N", 0.215, 0.0872, 0.0162], ["O", 0.3725, 0.3959, 0.693], ["Al", 0.5994, 0.1688, 0.5901], ["Ta", 0.3957, 0.3495, 0.8515], ["O", 0.5215, 0.8863, 0.0271], ["Al", 0.78, 0.492, 0.1879], ["O", 0.501, 0.5729, 0.6344], ["N", 0.5519, 0.2781, 0.2661], ["O", 0.0865, 0.4109, 0.1458], ["O", 0.42, 0.0079, 0.4106], ["O", 0.639, 0.5188, 0.2684], ["O", 0.1783, 0.1832, 0.5986], ["O", 0.6709, 0.482, 0.522], ["Ta", 0.2305, 0.1278, 0.2225], ["O", 0.7787, 0.3855, 0.8623], ["O", 0.6879, 0.0786, 0.686], ["O", 0.452, 0.2367, 0.5399], ["Ta", 0.2269, 0.5261, 0.409], ["Ta", 0.5684, 0.5516, 0.9994], ["Al", 0.8371, 0.5165, 0.9115], ["N", 0.137, 0.3999, 0.49], ["N", 0.8672, 0.6511, 0.8139], ["O", 0.2008, 0.5821, 0.0539], ["Ta", 0.8538, 0.0743, 0.4088], ["O", 0.5981, 0.8267, 0.3983], ["N", 0.3109, 0.485, 0.2637], ["N", 0.7545, 0.7112, 0.6095], ["O", 0.0878, 0.3607, 0.749], ["Ta", 0.4958, 0.4314, 0.2742]]}, "run_times": ["r²SCAN and HSE06 on the channel's crystal in our DFT code (8 atoms): 8 s on 16 vCPUs (Intel Xeon).", "melt, quench and vibrations of the glass with PET-MAD, 6 runs (115 atoms): 1,092 to 2,468 s each on 4 vCPUs (AMD EPYC, Intel Xeon).", "r²SCAN relaxation of the glass in our DFT code, 6 runs (115 atoms): 115 to 683 s each on 16 vCPUs (AMD EPYC).", "levels of the glass in our DFT code, once with HSE06 and twice with dielectric-dependent PBE0, 6 runs (115 atoms): 207 to 1,092 s each on 16 vCPUs (AMD EPYC).", "melt and quench of the insulator on the channel with PET-MAD, 10 runs (288 atoms): 711 to 1,909 s each on 16 vCPUs (AMD EPYC, Intel Xeon).", "r²SCAN relaxation of the stack in our DFT code, 10 runs (384 atoms): 188 to 749 s each on 16 vCPUs (AMD EPYC, Intel Xeon)."]}